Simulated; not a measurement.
{"formula": "RbBeGaBr4", "space_group": "P2_1/m", "property": "refractive index and optical absorption", "method": {"name": "r²SCAN+rVV10 by independent particles, moved to HSE06's gap, without excitons, local fields, phonons or spin–orbit coupling", "program": "dft", "known_error": "In our tests on 54 crystals with direct gaps over 1.2 eV, it missed the refractive index measured below the gap by 3% on average, while Abbe numbers were about a quarter too high, and absorption near the edge was often only half the measured."}, "notes": ["The onsets share the error of HSE06's gap. In our tests on 31 oxides and halides of Zn, Cd, Ga, In, Ge, Sn or Sb, HSE06's gap was nearly always narrower than the measured one, by 0.55 eV on average.", "Coordinates of k are in the reciprocal axes of the conventional cell.", "The remaining notes are on the crystal's structure and ground state.", "The gap of a halide in r²SCAN+rVV10 is typically 25 to 35% too narrow, by our tests."], "structure": {"cell": {"a": 6.441, "b": 7.117, "c": 9.618, "beta": 111.95}, "sites": [["Rb", "2e", 0.1661, 0.25, 0.4052], ["Be", "2e", 0.6798, 0.25, 0.7891], ["Ga", "2e", 0.2964, 0.25, 0.9749], ["Br", "2e", 0.8739, 0.25, 0.0332], ["Br", "2e", 0.9076, 0.25, 0.668], ["Br", "4f", 0.5283, 0.4997, 0.2689]], "relaxed_in": "r²SCAN+rVV10", "starting_structure": "a calculated one from the Alexandria database"}, "values": {"refractive_index_at_long_wavelengths": 1.92, "electronic_permittivity": 3.7, "refractive_index_at_589_nm": 1.98, "refractive_index_at_589_nm_by_polarisation": {"along b": 1.94, "nearly perpendicular to the ab plane": 1.99, "at 4° from a": 2.02}, "birefringence_at_long_wavelengths": 0.064, "birefringence_at_589_nm": 0.077, "abbe_number": 22, "onset_of_direct_absorption_at_1_per_μm_eV": 4.09, "onset_above_band_gap_eV": 0.1, "onset_of_direct_absorption_at_10_per_μm_eV": 4.78, "direct_absorption_at_589_nm_per_μm": 0, "efficiency_of_an_ideal_solar_cell_0.5_μm_thick_by_direct_absorption_percent": 0.0}, "ground_state": {"method": "r²SCAN+rVV10", "program": "dft", "energy_above_hull_meV_per_atom": 47, "magnetic_order": "none"}, "notes_on_the_results": {"notes": ["Every transition is moved up by 0.54 eV, which makes the least direct gap 4.04 eV, as in HSE06. The band gap in HSE06 is 3.99 eV, and without phonons nothing is absorbed between the two.", "The transition across r²SCAN+rVV10's least direct gap, at a point near k = (0.5, 0.3, 0), is weak: its Kane energy 2|p|²/m is 0.66 eV, as a mean over polarisations. The first transition at that point whose mean Kane energy is 1 eV or more lies 0.70 eV higher.", "Some polarisation reaches 1 per μm at 4.04 eV, and at 4.83 eV all of them do, a spread of 0.78 eV. The first polarisation lies at 4° from a and the last nearly perpendicular to the ab plane, 83° apart.", "Up to 11 eV, the mean ε₂, smoothed by 0.1 eV, has peaks of 5.4 at 5.9 eV and 4.5 at 9.7 eV."]}, "run_times": {"this_property": ["HSE06 single point with band energies (14 atoms, 18 k-points, bands at 7 k-points): 22 s on 16 vCPUs (Intel Xeon).", "r²SCAN+rVV10 single point with independent-particle optics (14 atoms, 54 k-points, 125 bands, k·p interpolation between the k-points): 90 s on 4 vCPUs (Intel Xeon).", "r²SCAN+rVV10 single point with independent-particle optics (14 atoms, 54 k-points, 1 k-point for the optics, 31 empty bands): 46 s on 4 vCPUs (Intel Xeon).", "Together these used 15 vCPU-minutes."]}}